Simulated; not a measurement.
{"formula": "CoSnF4", "space_group": "P-1", "property": "band gap and magnetic moments under pressure", "method": {"name": "r²SCAN+U (U = 2.3 eV on Co), from cells of slightly less and more volume with the shape and atoms relaxed, at 0 K", "program": "dft", "known_error": "In our tests of r²SCAN on nine mostly stiff crystals without moments, the gap's dE/d ln V was on average 1.0 eV from the measured one and its dE/dP 7 meV per GPa, though a soft crystal's error per GPa can be many times that, and those tests say nothing of a magnet's slopes."}, "notes": ["The slopes leave out spin–orbit coupling, which can change them.", "The remaining notes are on the crystal's structure and ground state.", "In our tests on five chlorides and bromides, the gap in r²SCAN with a U was up to 1.5 eV too narrow. We have tested no fluoride, whose gap may be several eV too narrow.", "r²SCAN+U can choose the wrong magnetic order, or give one to a crystal that really has none."], "values": {"gap_slope_with_pressure_meV_per_GPa": -79.9, "gap_slope_with_log_volume_eV": 2.44, "least_direct_gap_slope_with_log_volume_eV": 2.53, "log_moment_slope_with_log_volume": 0.04, "hydrostatic_bulk_modulus_GPa": 30.6}, "structure": {"cell": {"a": 5.039, "b": 5.478, "c": 6.694, "alpha": 72.63, "beta": 70.98, "gamma": 90.05}, "sites": [["Co", "1a", 0, 0, 0], ["Co", "1e", 0.5, 0.5, 0], ["Sn", "2i", 0.2304, 0.7338, 0.5675], ["F", "2i", 0.0199, 0.976, 0.3088], ["F", "2i", 0.1814, 0.4549, 0.3034], ["F", "2i", 0.2385, 0.3499, 0.8739], ["F", "2i", 0.3431, 0.8256, 0.8752]], "relaxed_in": "r²SCAN+U (U = 2.3 eV on Co)", "starting_structure": "a calculated one from the Alexandria database"}, "ground_state": {"method": "r²SCAN+U", "program": "dft", "energy_above_hull_meV_per_atom": 24, "band_gap_eV": 3.59, "band_gap_with_spin_orbit_eV": 3.58, "magnetic_order": "antiferromagnetic"}, "notes_on_the_results": {"notes": ["With 2% less and more volume (steps of 0.02 in ln V), and the shape and atoms relaxed, in the same magnetic order, the pressure changes by +0.65 and −0.58 GPa, which is a bulk modulus of 30.6 GPa. Each 1% of volume changes a by 0.30%, b by 0.29% and c by 0.24%, and the angles too.", "The r²SCAN+U gap changes by −48 meV when squeezed and by +50 meV when stretched, so dE/d ln V is 2.44 eV and dE/dP is −79.9 meV per GPa.", "The least direct gap changes by −48 meV when squeezed and by +54 meV when stretched, so its dE/d ln V is 2.53 eV and its dE/dP is −82.7 meV per GPa.", "The integral of the spin density's size, which is 0.49 μB per atom, changes by −0.09% when squeezed and by +0.08% when stretched, so d ln m/d ln V is 0.04."]}, "run_times": {"this_property": ["r²SCAN+U relaxation in a fixed cell, 11 runs (24 atoms, 140 k-points, spin-polarised): from 91 s (4 steps) to 2.3 min (5 steps) on 16 vCPUs (AMD EPYC), summing to 20 min.", "r²SCAN+U single point with band energies, 3 runs (24 atoms, 140 k-points, bands at 55 k-points, spin-polarised): 43 to 52 s each on 16 vCPUs (AMD EPYC), summing to 2.4 min.", "Together these used 6.1 vCPU-hours."]}}